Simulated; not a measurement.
{"material": "amorphous Si₇₃Ba₂₁Y₆ oxynitride with 60% N", "nominal_atomic_percent": {"Ba": 8.92, "N": 34.51, "O": 23.01, "Si": 31.01, "Y": 2.55}, "how_its_cells_were_made": "The learned potential PET-MAD-S 1.6 cooled 6 melts of about 100 atoms (starting temperature 3900 to 4300 K) at 85 to 94 K/ps, with its pressure corrected to DFT's, to 45% of their starting temperature, and then to 300 K in a few ps. VASP, in r²SCAN+rVV10 without spin, then relaxed each glass's atoms and volume at 0 K. Springs kept the hot anions from pairing. So fast a quench leaves more disorder than a real glass has, and the composition may really crystallise or unmix.", "cell": "Number 2 of 6. One cell's values scatter about the glass's.", "atoms_in_the_cell": {"Ba": 9, "N": 34, "O": 23, "Si": 31, "Y": 2}, "structure": {"method": "A learned potential's quench, last relaxed in r²SCAN+rVV10 by our DFT code.", "cubic_cell_side_angstrom": 11.034, "positions_angstrom": {"Ba": [[10.32, 8.11, 0.1], [6.53, 7.8, 6.66], [9.52, 11.0, 7.63], [8.11, 4.44, 5.38], [0.51, 3.8, 1.61], [1.46, 8.15, 7.02], [4.06, 5.05, 9.61], [9.06, 0.78, 3.96], [5.35, 2.89, 1.91]], "N": [[1.55, 1.49, 10.09], [6.76, 0.62, 5.1], [3.93, 9.0, 1.73], [4.75, 9.64, 7.69], [3.32, 4.28, 5.71], [0.83, 1.22, 6.12], [6.09, 10.95, 10.21], [1.17, 6.89, 1.93], [1.52, 0.1, 3.42], [10.87, 9.79, 5.42], [1.64, 6.84, 10.22], [2.77, 7.82, 4.21], [6.55, 10.43, 2.41], [0.07, 6.99, 4.55], [2.38, 3.02, 7.95], [10.25, 9.41, 2.75], [2.52, 10.24, 6.05], [5.34, 8.31, 10.21], [6.8, 5.16, 2.99], [10.06, 11.02, 10.29], [3.24, 0.83, 1.23], [1.23, 10.14, 0.71], [3.34, 10.15, 10.12], [8.63, 4.53, 9.13], [0.48, 4.15, 6.03], [7.99, 7.36, 9.43], [4.46, 1.07, 3.57], [10.68, 2.48, 8.22], [4.92, 9.63, 4.66], [0.48, 4.25, 9.83], [1.98, 5.69, 7.84], [6.4, 7.12, 0.99], [9.3, 2.74, 10.76], [2.42, 2.82, 3.19]], "O": [[10.52, 1.01, 1.69], [8.8, 6.62, 1.66], [5.79, 3.09, 5.88], [7.73, 9.25, 0.36], [6.44, 1.43, 7.87], [4.25, 1.71, 9.57], [7.29, 4.6, 0.51], [6.55, 2.71, 10.13], [9.36, 2.3, 5.95], [8.63, 8.36, 4.63], [5.39, 5.03, 7.64], [10.47, 6.5, 8.78], [1.64, 5.25, 3.9], [4.41, 0.86, 6.43], [3.19, 3.34, 0.27], [10.11, 4.43, 3.73], [7.98, 0.89, 0.9], [8.54, 6.29, 7.0], [5.58, 5.66, 5.27], [4.12, 4.94, 3.24], [3.78, 6.54, 0.81], [0.92, 10.26, 8.72], [5.34, 7.44, 3.37]], "Si": [[5.44, 5.82, 3.65], [2.19, 6.87, 0.69], [0.71, 10.93, 10.2], [0.91, 5.8, 9.12], [2.92, 4.12, 4.05], [5.86, 1.41, 9.4], [2.9, 1.2, 2.98], [2.04, 4.31, 6.89], [1.17, 2.83, 9.06], [9.5, 1.1, 0.33], [3.09, 1.8, 10.86], [4.78, 9.75, 9.41], [4.82, 7.83, 0.77], [6.99, 7.94, 10.57], [0.39, 10.57, 2.19], [1.18, 10.86, 5.19], [1.52, 7.0, 3.56], [4.93, 4.47, 6.24], [0.1, 5.19, 4.68], [4.08, 8.57, 3.54], [5.91, 1.49, 6.26], [3.02, 10.21, 0.72], [4.18, 10.22, 6.15], [10.25, 8.62, 4.37], [10.89, 2.54, 6.44], [5.69, 11.02, 3.86], [10.0, 3.54, 9.36], [7.4, 5.82, 1.59], [6.91, 10.68, 0.73], [8.83, 6.19, 8.56], [7.86, 3.64, 10.39]], "Y": [[7.79, 8.47, 2.67], [2.53, 0.66, 7.83]]}}, "density": {"method": "The volume that VASP's r²SCAN+rVV10 gave after the learned potential's quench.", "known_error": "It was 4% from the measured density (root mean square) in 45 oxide glasses and dense films.", "g_per_cm3": 3.87}, "thermal_conductivity": {"method": "Calculated by the harmonic theory of Allen and Feldman, in r²SCAN+rVV10 without spin, by our plane-wave PAW DFT code. That relaxed the cell's atoms again at its volume, to 0.003 eV/Å, and found its force constants by perturbation theory, at 500 eV and Γ. They were interpolated to 4×4×4 wavevectors, with the long-ranged forces of the Born charges. A mode's diffusivity sums its couplings to the others by the heat flux, and we gave that sum's delta function a Gaussian's standard deviation of 1.5 meV, which is four spacings of the lower half of the modes. The modes have Bose–Einstein statistics, and the structure is frozen at every temperature. Anharmonicity, the long free paths of sound waves, any electrons' heat and a film's interfaces are left out.", "known_error": "It usually reads low, and it failed its check on films. For about 55 bulk oxide glasses at room temperature, it gave a median 0.8 of the measured value, and 0.65 to 1.1 for eight in ten. About a quarter of those were measured as diffusivities, which we multiplied by our own heat capacities. For 19 oxide and nitride films the median was 0.8 too, but that range was 0.5 to 1.6, and it predicted the changes between one laboratory's films no better than assuming none. In–Zn and In–Ga–Zn oxides read 0.45 to 0.75, and no oxide of Hf or Zr could be checked. Other temperatures are nearly unchecked, and the cold values can be much lower still, as Si₃N₄'s was at 100 K.", "at_300_k_w_per_m_k": 0.777, "along_x_y_and_z_at_300_k_w_per_m_k": [0.704, 0.804, 0.823], "by_temperature_w_per_m_k": {"100 K": 0.328, "150 K": 0.495, "200 K": 0.619, "250 K": 0.71, "300 K": 0.777, "400 K": 0.867, "500 K": 0.921, "600 K": 0.956}}, "dielectric_response": {"method": "Perturbation theory in r²SCAN+rVV10 by our DFT code, on a shifted 2×2×2 mesh, with the ions' part from the harmonic modes at Γ. One soft mode can dominate that part in a cell.", "known_error": "These weren't themselves checked against measurements. In 356 oxide cells both constants were a median 2% above those of a method in VASP, whose static constant erred by about 25% against measured oxides. That one was 1.6 to 1.8 times too high for five of nine films with much La or Zr, and only 0.4 to 0.6 of the four highest measured constants, those of Nb₂O₅, SrTa₂O₆, LaLuO₃ and a bismuth borate.", "electronic_dielectric_constant": 3.66, "static_dielectric_constant": 11.2, "mean_born_charges_e": {"Ba": 2.7, "N": -2.4, "O": -2.07, "Si": 3.16, "Y": 3.52}}, "run_times": ["r²SCAN+rVV10 relaxation, perturbation theory with a field and Allen–Feldman sums in our DFT code (99 atoms): 498 s on 16 vCPUs (AMD EPYC)."]}